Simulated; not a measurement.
{"formula": "Ba2CaCuFe2F14", "space_group": "C2/c", "property": "magnetic ground state among collinear orders", "method": {"name": "r²SCAN+U (U = 2.5 eV on Fe)", "program": "dft", "known_error": "On oxides and halides with a U in our tests, it told rightly whether a magnet has a net moment or is an antiferromagnet in 158 of 184, missed measured ordered moments by 0.3 μB on average, and gave an order to 10 of 11 that really have none. Its competing phases and elements may have used one too. Put on one zero, their energies agreed within 0.13 meV per atom in nine of ten, but about one magnetic run in fifty ended in another state."}, "notes": ["The moments are spins alone, and a site's is that within a sphere whose radius is about 0.4 of its atom's shortest bond.", "A label such as F1 counts that element's sites, in the structure's order."], "caution": "Some of these results are doubtful; see the notes after them.", "structure": {"cell": {"a": 13.799, "b": 5.367, "c": 14.798, "beta": 91.51}, "sites": [["Ba", "8f", 0.1902, 0.4293, 0.1223], ["Ca", "4e", 0, 0.9173, 0.25], ["Cu", "4a", 0, 0, 0], ["Fe", "8f", 0.1202, 0.4722, 0.3761], ["F", "8f", 0.0095, 0.4279, 0.6551], ["F", "8f", 0.0513, 0.0649, 0.1157], ["F", "8f", 0.0838, 0.2892, 0.4835], ["F", "8f", 0.1225, 0.2008, 0.2907], ["F", "8f", 0.1369, 0.2348, 0.9547], ["F", "8f", 0.159, 0.302, 0.7774], ["F", "8f", 0.2465, 0.0905, 0.5953]], "relaxed_in": "r²SCAN+U (U = 2.5 eV on Fe)", "starting_structure": "a measured one from the Crystallography Open Database"}, "values": {"magnetic_order": "ferrimagnetic", "kind_of_order_is_decided_in_this_method": false, "net_moment_μB_per_formula_unit": 9.0, "magnetisation_T": 0.38, "site_moments_μB": {"Cu": -0.76, "Fe": 4.05, "F1": 0.09, "F2": -0.06, "F3": 0.04, "F4": 0.09, "F5": 0.08, "F6": 0.08, "F7": 0.11}, "list_of_orders": [{"order": "spins opposed in all of the Cu–Fe pairs at 3.56 Å, none of the Fe–Fe pairs at 4.92 Å and none of the Cu–Fe pairs at 5.51 Å", "energy_meV_per_magnetic_atom": -13.2}, {"order": "the ground state's order (spins opposed in all of the Cu–Fe pairs at 3.56 Å, none of the Fe–Fe pairs at 4.92 Å and all of the Cu–Fe pairs at 5.51 Å)", "energy_meV_per_magnetic_atom": -13.0}, {"order": "spins opposed in all of the Cu–Fe pairs at 3.56 Å, all of the Fe–Fe pairs at 4.92 Å and none of the Cu–Fe pairs at 5.51 Å", "energy_meV_per_magnetic_atom": -12.9}, {"order": "parallel spins", "energy_meV_per_magnetic_atom": 0}]}, "ground_state": {"method": "r²SCAN+U", "program": "dft", "energy_above_hull_meV_per_atom": 0}, "notes_on_the_results": {"notes": ["By their coarse meshes of k-points, the list's energies can be several meV off.", "The magnetic order is undecided, since the lowest states are too close to rank with confidence. One of them has opposed spins and no net moment, and the values are for another. Spins are opposed in all of the Cu–Fe pairs at 3.56 Å and in all at 3.78 Å.", "No state is clearly lower than this one, of those found from 21 collinear starts. The list's distances and energies, per Cu or Fe atom, are from rougher runs with fewer k-points, on the structure relaxed from parallel spins. With the two compared states relaxed and with the full k-points, this state lies 13.7 meV per Cu or Fe atom below parallel spins. The list leaves out further states, from −12.7 up.", "The crystal has moments on Cu, which has no U, and in our tests on such compounds the gap in r²SCAN+U was typically a third of HSE06's."]}}